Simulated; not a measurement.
{"formula": "Sc6MgZr", "space_group": "P4/mmm", "property": "magnetic ground state among collinear orders", "method": {"name": "r²SCAN", "program": "dft", "known_error": "On metals with no moment on V to Ni or in an f shell in our tests, it told rightly whether a magnet has a net moment or is an antiferromagnet in 4 of 7, gave moments to 7 of 18 that have no magnetic order, and made weak magnets' moments several times too large. Its competing phases and elements may have used any of our builds. Put on one zero, their energies agreed within 0.13 meV per atom in nine of ten, but about one magnetic run in fifty ended in another state."}, "notes": ["The moments are spins alone, and a site's is that within a sphere whose radius is about 0.4 of its atom's shortest bond.", "A label such as Sc1 counts that element's sites, in the structure's order."], "caution": "Some of these results are doubtful; see the notes after them.", "structure": {"cell": {"a": 4.635, "c": 9.108}, "sites": [["Sc", "1a", 0, 0, 0], ["Sc", "1b", 0, 0, 0.5], ["Sc", "4i", 0, 0.5, 0.2551], ["Mg", "1c", 0.5, 0.5, 0], ["Zr", "1d", 0.5, 0.5, 0.5]], "relaxed_in": "r²SCAN", "starting_structure": "a calculated one from the Alexandria database"}, "values": {"magnetic_order": "antiferromagnetic", "kind_of_order_is_decided_in_this_method": false, "net_moment_μB_per_formula_unit": 0.0, "site_moments_μB": {"Sc1": [0.54, -0.54], "Sc3": [0.37, -0.37], "Mg": [0.07, -0.07]}, "list_of_orders": [{"order": "the ground state's order (spins opposed in all of the Sc3–Sc3 pairs at 4.45 Å and none of the Sc1–Sc1 pairs at 4.62 Å)", "energy_meV_per_magnetic_atom": -0.6}, {"order": "parallel spins (0.4 μB on only 1/5 of the Sc)", "energy_meV_per_magnetic_atom": 0}, {"order": "parallel spins (0.6 μB on only 1/10 of the Sc)", "energy_meV_per_magnetic_atom": 0.2}]}, "ground_state": {"method": "r²SCAN", "program": "dft", "energy_above_hull_meV_per_atom": 62}, "notes_on_the_results": {"notes": ["By their coarse meshes of k-points, the list's energies can be several meV off.", "The magnetic order is undecided, since the lowest states are too close to rank with confidence. One of them has a net moment of 1.6 μB per formula unit, and the values are for another. Spins are parallel out to 3.28 Å, and opposed in all of the Sc3–Sc3 pairs at 4.46 Å and in none of the Sc1–Sc1 pairs at 4.63 Å. The spins form (001) layers 2.3 to 4.5 Å apart, three up and three down. DFT often gives a metal weak moments that the real one lacks, so this one's may not be real.", "This is the lowest state found from seven collinear starts. The list's distances and energies, per magnetic atom, are from rougher runs with fewer k-points, on the structure relaxed from parallel spins. With the two compared states relaxed and with the full k-points, this state lies 0.6 meV per magnetic atom below parallel spins. The list leaves out further states, from +0.2 up. The atoms that count as magnetic here are 5/6 of the Sc."]}}